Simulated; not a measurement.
{"formula": "ZnO", "space_group": "P4_2/mnm", "property": "band gap under pressure", "method": {"name": "r²SCAN, from cells of slightly less and more volume with the shape and atoms relaxed, at 0 K", "program": "dft", "known_error": "In our tests of r²SCAN on nine mostly stiff crystals without moments, the gap's dE/d ln V was on average 1.0 eV from the measured one and its dE/dP 7 meV per GPa, though a soft crystal's error per GPa can be many times that."}, "notes": ["The remaining notes are on the crystal's structure and ground state.", "The gap of an oxide of Zn, Cd, In or tetravalent Sn in r²SCAN is often half the real one."], "caution": "The crystal's structure or ground state is in some doubt; see the notes after the results.", "values": {"gap_slope_with_pressure_meV_per_GPa": 12.9, "gap_slope_with_log_volume_eV": -1.71, "least_direct_gap_slope_with_log_volume_eV": -1.71, "hydrostatic_bulk_modulus_GPa": 133}, "measured": ["Measured on ZnO (wurtzite, P63mc): bulk modulus 142.6 GPa (x-ray diffraction under pressure).", "Measured on ZnO (P63mc): bulk modulus 144.7 GPa (optical interferometry).", "Measured on ZnO (wurtzite, P63mc): bulk modulus 139 GPa.", "Measured on ZnO (P63mc): pressure slope of the gap 23.5 meV/GPa.", "Measured on ZnO (wurtzite, P63mc): pressure slope of the gap 24.7 meV/GPa (6 K, A valence band)."], "structure": {"cell": {"a": 5.513, "c": 3.249}, "sites": [["Zn", "4f", 0.1817, 0.1817, 0], ["O", "4g", 0.1826, 0.8174, 0]], "relaxed_in": "r²SCAN", "starting_structure": "a calculated one from the Open Quantum Materials Database"}, "ground_state": {"method": "r²SCAN", "program": "dft", "energy_above_hull_meV_per_atom": 33, "band_gap_eV": 1.21, "magnetic_order": "none"}, "notes_on_the_results": {"notes": ["With 2% less and more volume (steps of 0.02 in ln V), and the shape and atoms relaxed, the pressure changes by +2.74 and −2.58 GPa, which is a bulk modulus of 133 GPa. Each 1% of volume changes a by 0.47% and c by 0.06%.", "The r²SCAN gap changes by +35 meV when squeezed and by −34 meV when stretched, so dE/d ln V is −1.71 eV and dE/dP is 12.9 meV per GPa.", "The gap stays direct, so the least direct gap has nearly the same slope.", "The remaining notes are on the crystal's structure and ground state.", "The crystal lies 33 meV per atom above another structure of this formula, a measured one (COD 2300450) in space group P6_3mc."]}, "run_times": {"this_property": ["r²SCAN relaxation in a fixed cell, 7 runs (8 atoms, 384 k-points): from 8 s (1 step) to 14 s (3 steps) on 4 vCPUs (AMD EPYC), summing to 79 s.", "r²SCAN single point with band energies, 3 runs (8 atoms, bands at 44 k-points): from 6 s (90 k-points) to 7 s (80 k-points) on 4 vCPUs (AMD EPYC), summing to 20 s.", "Together these used 6.6 vCPU-minutes."]}}